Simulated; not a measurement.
{"formula": "C10H11NO4", "space_group": "P-1", "property": "effective masses", "method": {"name": "r²SCAN+rVV10 without spin–orbit coupling or phonons, as the bare bands' conductivity masses, averaged over each edge's carriers at 300 K", "program": "The DFT code and BoltzTraP2 26.3.1"}, "notes": ["A carrier's mass is the harmonic mean over directions.", "The distance to the next band is the least at one k-point, among the states within 0.1 eV of the edge.", "A density-of-states mass gives the effective density of states at 300 K, and can lie under the conductivity mass where a band isn't parabolic.", "Coordinates of k are in the reciprocal axes of the conventional cell.", "The remaining notes are on the crystal's structure and ground state.", "In a crystal of molecules, the gap in r²SCAN+rVV10 was typically 35 to 45% narrower than by G₀W₀ in our tests."], "caution": "Some of these results are doubtful; see the notes after them.", "structure": {"cell": {"a": 6.472, "b": 7.012, "c": 10.397, "alpha": 95.39, "beta": 92.74, "gamma": 97.31}, "sites": [["C", "2i", 0.0515, 0.2744, 0.0367], ["C", "2i", 0.228, 0.2088, 0.7571], ["C", "2i", 0.2254, 0.861, 0.667], ["C", "2i", 0.2357, 0.0564, 0.6479], ["C", "2i", 0.23, 0.7241, 0.5625], ["C", "2i", 0.2504, 0.1146, 0.5235], ["C", "2i", 0.2487, 0.7865, 0.4403], ["C", "2i", 0.2586, 0.98, 0.4185], ["C", "2i", 0.268, 0.2836, 0.9872], ["C", "2i", 0.4277, 0.2256, 0.0814], ["H", "2i", 0.0034, 0.1325, 0.0688], ["H", "2i", 0.0613, 0.6986, 0.0386], ["H", "2i", 0.0514, 0.3835, 0.1187], ["H", "2i", 0.2127, 0.8152, 0.763], ["H", "2i", 0.2208, 0.5727, 0.577], ["H", "2i", 0.2558, 0.266, 0.5094], ["H", "2i", 0.2735, 0.0231, 0.3219], ["H", "2i", 0.318, 0.4261, 0.9568], ["H", "2i", 0.3804, 0.0792, 0.1067], ["H", "2i", 0.4423, 0.3256, 0.1693], ["H", "2i", 0.4204, 0.771, 0.9601], ["O", "2i", 0.1955, 0.3723, 0.7409], ["O", "2i", 0.2612, 0.1446, 0.8714], ["O", "2i", 0.2451, 0.4725, 0.3493], ["O", "2i", 0.3032, 0.7028, 0.2256], ["N", "2i", 0.2657, 0.6438, 0.3306]], "relaxed_in": "r²SCAN+rVV10", "starting_structure": "a measured one from the Crystallography Open Database"}, "values": {"electron_mass_mₑ": 19, "electron_masses_by_direction_mₑ": {"at 13° from [1−10]": 11, "at 27° from [111]": 23, "at 13° from [11−1]": 35}, "electron_density_of_states_mass_mₑ": 15, "effective_density_of_conduction_states_at_300_K_per_cm3": 1.4e+21, "conduction_bottom_at": "zone-boundary point k = (0, 0.5, −0.5)", "distance_to_the_next_conduction_band_eV": 0.0, "hole_mass_mₑ": 24, "hole_masses_by_direction_mₑ": {"at 15° from [1−10]": 19, "at 21° from [110]": 22, "at 6° from c": 40}, "hole_density_of_states_mass_mₑ": 17, "effective_density_of_valence_states_at_300_K_per_cm3": 1.7e+21, "valence_top_at": "near k = (0.23, −0.5, 0.33)", "distance_to_the_next_valence_band_eV": 0.0}, "ground_state": {"method": "r²SCAN+rVV10", "program": "dft", "energy_above_hull_meV_per_atom": 304, "magnetic_order": "none"}, "notes_on_the_results": {"notes": ["HSE06 puts the conduction bottom at zone-boundary point k = (0, 0.5, 0), so the electrons' masses may differ from these.", "HSE06 puts the valence top at zone-boundary point k = (0, 0.5, 0), so the holes' masses may differ from these.", "The remaining notes are on the crystal's structure and ground state.", "Its volume ends 7% smaller than in the measured structure from which it began. The calculation leaves out thermal and zero-point expansion."], "on_the_method": {"known_error": "We have no test on crystals of molecules or on bands as narrow as its electrons' and holes', whose masses depend strongly on the functional, and whose real carriers often hop as small polarons."}}, "run_times": {"this_property": ["r²SCAN+rVV10 single point with band energies, 6 runs (52 atoms, 24 k-points): from 3 s (bands at 2 k-points) to 59 s (bands at 320 k-points) on 16 vCPUs, summing to 2.2 min.", "BoltzTraP2, band interpolation and Boltzmann transport (52 atoms, 7 bands, 447 irreducible k-points): 4 s on 4 vCPUs (AMD EPYC).", "Together these used 36 vCPU-minutes."]}}